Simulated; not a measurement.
{"formula": "NaUCl5", "space_group": "C2/c", "property": "altermagnetism and spin splitting", "method": {"name": "r²SCAN+U (U = 1 eV on uranium)", "program": "dft", "known_error": "Its classing of a given order agreed with a second analysis for all 137 antiferromagnets in our tests, and r²SCAN overstated the largest splitting by 40% in the one metal that we set against photoemission (Yang et al., arXiv:2405.12575)."}, "notes": ["These values belong to the calculated collinear order, which may well not be the real one, and another order would have others.", "The remaining notes are on the crystal's structure and ground state.", "The moments on uranium are the spins alone, without the orbital moment, which opposes the spin and is usually as large or larger. The real moments on uranium, and their order, may be quite different, or they may vanish.", "In our tests on UO₂, CeO₂ and CeF₃, the gap in r²SCAN+U was about 1 to 3 eV too narrow (against the measured gaps in Chen and Kaltsoyannis, J. Phys. Chem. C 126, 11426, 2022; Lukens et al., Chemical Science, 2023; and Itoh et al., Journal of Luminescence, 2009).", "With spin–orbit coupling a gap in r²SCAN+U is usually too narrow, so it needn't be nearer the real one than the gap without.", "r²SCAN+U can choose the wrong magnetic order, or give one to a crystal that really has none."], "caution": "Some of these results are doubtful; see the notes after them.", "structure": {"cell": {"a": 11.656, "b": 8.191, "c": 10.392, "beta": 116.49}, "sites": [["Na", "4e", 0, 0.475, 0.25], ["U", "4a", 0, 0, 0], ["Cl", "4e", 0, 0.115, 0.25], ["Cl", "8f", 0.0624, 0.296, 0.9681], ["Cl", "8f", 0.2377, 0.0793, 0.643]], "relaxed_in": "r²SCAN+U (U = 1 eV on uranium)", "starting_structure": "a calculated one from the Alexandria database"}, "values": {"is_altermagnet": true, "largest_spin_moment_within_a_sphere_μB": 1.87, "wave_type": "d", "mean_splitting_in_the_top_1_eV_of_filled_states_eV": 0.006, "mean_splitting_in_the_bottom_1_eV_of_empty_states_eV": 0.007, "largest_splitting_in_those_filled_states_eV": 0.027, "is_clearly_below_other_sorts_of_order": false, "best_other_order_less_best_altermagnet_meV_per_magnetic_atom": 0.0}, "ground_state": {"method": "r²SCAN+U", "program": "dft", "energy_above_hull_meV_per_atom": 38, "magnetic_order": "antiferromagnetic", "kind_of_order_is_decided_in_this_method": false}, "notes_on_the_results": {"notes": ["In the calculated order, spins are opposed in all of the U–U pairs at 5.20 Å and in half at 7.12 Å. The real crystal's pattern can be another.", "It is an altermagnet, of d-wave type. No translation or inversion takes one spin's atoms to the other's, but a twofold rotation does. So the two spins' bands are split, with a sign that changes across two surfaces through Γ. Of the orders that were searched, the best that isn't an altermagnet lies within 0.5 meV per U of it, which is too close to rank. That compares the best order of each sort on the structure and k-points of the search's rougher runs, and so leaves out what each gains by relaxing. The two oppose about the same shares of the near pairs of spins, so a list of orders by those shares may show them as one. An order that alternates from cell to cell is no altermagnet. For each of the 5 distinct ways to double the cell, the one that is most like this order was also run, with no atom moved from this order's own relaxed structure. The lowest of those, which alternates across the (110) planes, lies within 0.5 meV per U of it, which is too close to rank. The energy that is given for the best other order counts the lowest of the doubled cells too.", "The splittings leave out spin–orbit coupling, and are between each band and the same band of the other spin at its k-point. A mean splitting is over a mesh of 251 k-points that is skewed to keep off the planes where symmetry allows no splitting. The largest splitting found in the top 1 eV of the filled states is 0.027 eV, between −0.05 and −0.02 eV from the valence top, at the zone-boundary point k = (0.5, 0.5, 0). Bands are paired in order of energy, which understates a splitting where they cross. Here k is in the reciprocal axes of the conventional cell.", "The remaining notes are on the crystal's structure and ground state.", "The magnetic order is undecided, since the lowest states are too close to rank with confidence.", "The gap depends on the order: in r²SCAN+U and on the same k-points, another state, with a net moment of 2.0 μB per formula unit, has a gap that is 0.14 eV narrower."]}, "run_times": {"this_property": ["r²SCAN+U single point with band energies (14 atoms, 96 k-points, bands at 125 k-points, spin-polarised): 45 s on 16 vCPUs (AMD EPYC).", "r²SCAN+U single point, 6 runs (spin-polarised): from 28 s (14 atoms, 4×4×4 k-mesh) to 5.5 min (28 atoms, 32 k-points) on 16 vCPUs, summing to 15 min.", "Together these used 4.2 vCPU-hours."]}}